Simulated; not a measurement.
{"formula": "Cd2PaVO6", "space_group": "R3", "property": "Bader charges", "method": {"name": "r²SCAN, with Bader's analysis of the density", "program": "our DFT code", "known_error": "In our tests on over 100 crystals, our DFT code's and VASP's mean charges of an element differed by 0.01 e in the median, and by about 0.3 e at most, in perchlorates, where our DFT code's match a calculation with all the electrons."}, "notes": ["A Bader charge is not an oxidation state: in a salt it's usually smaller, and in an alloy it also counts how the atoms share the space.", "Our own script averages the atoms' charges, and gives any maximum of the density on a bond between two like atoms of a non-metal or metalloid to those atoms.", "The values leave out spin–orbit coupling.", "The remaining notes are on the crystal's structure and ground state.", "Few compounds of Pa have been made, so a missing competing phase is likelier than usual.", "r²SCAN can choose the wrong magnetic order, or give one to a crystal that really has none."], "caution": "The crystal's structure or ground state is in some doubt; see the notes after the results.", "structure": {"cell": {"a": 5.569, "c": 14.494}, "sites": [["Cd", "3a", 0, 0, 0], ["Cd", "3a", 0, 0, 0.4937], ["Pa", "3a", 0, 0, 0.2238], ["V", "3a", 0, 0, 0.7221], ["O", "9b", 0.0552, 0.3313, 0.796], ["O", "9b", 0.0673, 0.7085, 0.3027]], "relaxed_in": "r²SCAN", "starting_structure": "a calculated one from the Alexandria database"}, "values": {"mean_charges_e": {"Cd": 1.29, "Pa": 2.91, "V": 1.99, "O": -1.25}, "mean_basin_volumes_Å3": {"Cd": 15.0, "Pa": 15.3, "V": 8.0, "O": 12.8}}, "ground_state": {"method": "r²SCAN", "program": "our DFT code", "energy_above_hull_meV_per_atom": 96, "magnetic_order": "ferromagnetic", "kind_of_order_is_decided_in_this_method": false}, "notes_on_the_results": {"notes": ["The remaining notes are on the crystal's structure and ground state.", "The magnetic order is undecided, since the lowest states are too close to rank with confidence.", "The gap depends on the order: in r²SCAN and on the same k-points, another state, with opposed spins and no net moment, has a gap that is 0.20 eV wider.", "Without a U, the gap in r²SCAN of a compound with moments on an open d shell can be several times too narrow."]}, "run_times": {"this_property": ["Our DFT code, r²SCAN single point with Bader charges (10 atoms, 392 k-points, spin-polarised): 12 s on 16 vCPUs (AMD EPYC)."]}}